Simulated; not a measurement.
{"formula": "La5BiS4", "space_group": "C2/m", "property": "electric field gradients and quadrupole couplings", "method": {"name": "r²SCAN+rVV10", "program": "dft", "known_error": "In our tests on 74 crystals, 83 quadrupole couplings of various elements lay typically 10% from the measured ones, and within 25% four times in five, though small ones can be far off."}, "notes": ["The gradients are for atoms at rest. Vzz is the tensor's principal value of largest size. A coupling is the size of eQVzz/h, for the isotope's tabulated quadrupole moment Q (Stone, IAEA, INDC(NDS)-0833, 2021, and for Bi arXiv:2503.19488). A site's number counts its element's sites in the structure's order. The gradients are calculated with harder PAW data than usual, which can change the gradients at elements other than Bi by about a tenth.", "Spin–orbit coupling is left out, which can move the gradients at and beside Bi. In our tests it moved some heavy elements' by next to nothing, and Bi's in Bi₂Se₃ by over half."], "caution": "Some of these results are doubtful; see the notes after them.", "values": {"sites": {"La1": {"Vzz_1e21_V_per_m2": 1.38, "asymmetry": 0.79, "isotope": "139La", "quadrupole_coupling_size_MHz": 6.87, "highest_NQR_line_MHz": 1.37}, "La2": {"Vzz_1e21_V_per_m2": -3.25, "asymmetry": 0.35, "isotope": "139La", "quadrupole_coupling_size_MHz": 16.2, "highest_NQR_line_MHz": 3.42}, "La3": {"Vzz_1e21_V_per_m2": 4.82, "asymmetry": 0.26, "isotope": "139La", "quadrupole_coupling_size_MHz": 24.0, "highest_NQR_line_MHz": 5.11}, "Bi": {"Vzz_1e21_V_per_m2": -3.72, "asymmetry": 0.98, "isotope": "209Bi", "quadrupole_coupling_size_MHz": 38.0, "highest_NQR_line_MHz": 5.81}, "S1": {"Vzz_1e21_V_per_m2": 1.07, "asymmetry": 0.43, "isotope": "33S", "quadrupole_coupling_size_MHz": 1.8, "highest_NQR_line_MHz": 0.927}, "S2": {"Vzz_1e21_V_per_m2": -0.77, "asymmetry": 0.24, "isotope": "33S", "quadrupole_coupling_size_MHz": 1.29, "highest_NQR_line_MHz": 0.654}}}, "structure": {"cell": {"a": 14.065, "b": 4.266, "c": 10.443, "beta": 119.32}, "sites": [["La", "2a", 0, 0, 0], ["La", "4i", 0.2069, 0, 0.8176], ["La", "4i", 0.39, 0, 0.6125], ["Bi", "2c", 0, 0, 0.5], ["S", "4i", 0.2044, 0, 0.2924], ["S", "4i", 0.4062, 0, 0.1034]], "relaxed_in": "r²SCAN+rVV10", "starting_structure": "a calculated one from the Alexandria database"}, "ground_state": {"method": "r²SCAN+rVV10", "program": "dft", "energy_above_hull_meV_per_atom": 59, "magnetic_order": "none"}, "notes_on_the_results": {"notes": ["By Löwdin's projections, Bi's p orbital along the axis of Vzz holds 1.27 electrons, and the two across it 1.26 each on average. These counts move charge from anions to cations, so they compare only between sites with like neighbours, and to about 0.03 electron. In our tests an imbalance of under 0.2 electron followed the gradient poorly.", "At La1, La2, La3, S1 and S2, a coarser mesh of k-points may change the gradient by up to a quarter, or by 0.04 × 10²¹ V/m² where it is small.", "Where the asymmetry is near 1, Vzz's sign and axis say little."]}, "run_times": {"this_property": ["r²SCAN+rVV10 single point with electric field gradients, 2 runs (10 atoms, 800 eV cutoff): 37 s (735 k-points) and 3.4 min (1,600 k-points) on 16 vCPUs.", "r²SCAN+rVV10 single point (10 atoms, 400 k-points): 21 s on 16 vCPUs (AMD EPYC).", "Together these used 69 vCPU-minutes."]}}